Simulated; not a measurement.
{"formula": "Ag2NiF6", "space_group": "P4_2/mnm", "property": "magnetic ground state among collinear orders", "method": {"name": "r²SCAN+U (U = 2.4 eV on Ni)", "program": "dft", "known_error": "On oxides and halides with a U in our tests, it told rightly whether a magnet has a net moment or is an antiferromagnet in 158 of 184, missed measured ordered moments by 0.3 μB on average, and gave an order to 10 of 11 that really have none. Its competing phases and elements may have used one too. Put on one zero, their energies agreed within 0.13 meV per atom in nine of ten, but about one magnetic run in fifty ended in another state."}, "notes": ["The moments are spins alone, and a site's is that within a sphere whose radius is about 0.4 of its atom's shortest bond.", "A label such as F1 counts that element's sites, in the structure's order.", "The polarisation is averaged over about 0.1 eV, and is negative since it favours the spin of the negative moments."], "caution": "Some of these results are doubtful; see the notes after them.", "structure": {"cell": {"a": 4.803, "c": 10.381}, "sites": [["Ag", "4e", 0, 0, 0.3365], ["Ni", "2a", 0, 0, 0], ["F", "4f", 0.2819, 0.2819, 0], ["F", "8j", 0.3067, 0.3067, 0.3503]], "relaxed_in": "r²SCAN+U (U = 2.4 eV on Ni)", "starting_structure": "a calculated one from the Alexandria database"}, "values": {"magnetic_order": "ferrimagnetic", "kind_of_order_is_decided_in_this_method": false, "net_moment_μB_per_formula_unit": 0.0, "site_moments_μB": {"Ag": 0.55, "Ni": -1.64, "F1": 0.06, "F2": 0.11}, "spin_polarisation_at_fermi_level_percent": -100, "whole_band_gap_of_the_insulating_spin_eV": 3.93, "list_of_orders": [{"order": "the ground state's order (spins opposed in none of the Ag–Ag pairs at 3.43 Å, all of the Ag–Ni pairs at 3.55 Å and all at 3.79 Å)", "energy_meV_per_magnetic_atom": -49}, {"order": "spins opposed in none of the Ag–Ag pairs at 3.43 Å, none of the Ag–Ni pairs at 3.55 Å and all at 3.79 Å", "energy_meV_per_magnetic_atom": -48}, {"order": "spins opposed in half of the Ag–Ag pairs at 3.43 Å, 3/4 of the Ag–Ni pairs at 3.55 Å and 3/4 at 3.79 Å", "energy_meV_per_magnetic_atom": -40}, {"order": "spins opposed in all of the Ag–Ag pairs at 3.43 Å, none of the Ag–Ni pairs at 3.55 Å and half at 3.79 Å", "energy_meV_per_magnetic_atom": -34}, {"order": "parallel spins", "energy_meV_per_magnetic_atom": 0}]}, "ground_state": {"method": "r²SCAN+U", "program": "dft", "energy_above_hull_meV_per_atom": 50}, "notes_on_the_results": {"notes": ["Another order lies about as low in the rougher runs, and the net moment is small, so the kind of order isn't decided.", "By their coarse meshes of k-points, the list's energies can be several meV off.", "Spins are parallel out to 3.39 Å, and opposed in all of the Ag–Ni pairs at 3.49 Å and in all at 3.80 Å.", "This is the lowest state found from 21 collinear starts. The list's distances and energies, per Ag or Ni atom, are from rougher runs with fewer k-points, on the structure relaxed from parallel spins. With the two compared states relaxed and with the full k-points, this state lies 57 meV per Ag or Ni atom below parallel spins. The list leaves out further states, from −38 up.", "The electrons with a U may settle in several states, and this is the lowest that a search found in this cell.", "It is a half-metal, with its gap in the spin of the positive moments.", "The crystal comes out as a metal with its U, which suits insulators: a U favours moments, and an order of charges or orbitals that would open a gap can be missed."]}}